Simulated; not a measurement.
{"formula": "KGd2CuS4", "space_group": "Cmcm", "property": "electronic permittivity and Born charges", "method": {"name": "HSE06 perturbation theory, with the ions held, on the structure from r²SCAN, in its magnetic order", "program": "dft", "known_error": "In our tests of HSE06 on 15 magnetic insulators, beside four in which it gave no value or didn't finish, the electronic permittivity was typically 6% from the measured one, and no crystal's mean error was much over 10%, except in two compounds of Eu, whose values were 20 and 51% too high."}, "notes": ["The indices and the reflectance, at normal incidence, hold well below the gap and above the vibrations, and the polarisability is by Clausius and Mossotti's relation. A single permittivity is a mean over directions, and the single index and the reflectance follow from the mean electronic permittivity. The principal indices are listed lowest first, and the birefringence is their spread.", "Tensors have x along a and y in the plane of a and b, and a Born tensor is that of the atom at its site's listed position, with a row for each direction of the field. An element's sites are numbered in the structure's order.", "The structure's stability wasn't tested in HSE06.", "The remaining notes are on the crystal's structure and ground state.", "The gap in r²SCAN is typically 20 to 30% too narrow, by our tests.", "r²SCAN can choose the wrong magnetic order, or give one to a crystal that really has none."], "caution": "Some of these results are doubtful; see the notes after them.", "structure": {"cell": {"a": 3.986, "b": 13.591, "c": 13.768}, "sites": [["K", "4c", 0, 0.1078, 0.25], ["Gd", "8f", 0, 0.3655, 0.0623], ["Cu", "4c", 0, 0.8366, 0.25], ["S", "4a", 0, 0, 0], ["S", "4c", 0, 0.4293, 0.25], ["S", "8f", 0, 0.263, 0.6127]], "relaxed_in": "r²SCAN", "starting_structure": "a calculated one from the Materials Project"}, "values": {"electronic_permittivity": 5.44, "refractive_index": 2.33, "principal_refractive_indices": [2.221, 2.37, 2.406], "birefringence": 0.185, "reflectance_below_the_gap": 0.16, "electronic_polarisability_Å3_per_formula_unit": 26.6, "electronic_permittivity_tensor": [[5.62, 0, 0], [0, 4.93, 0], [0, 0, 5.79]], "born_charges_e": [{"site": "K", "mean": 1.27, "tensor": [[1.11, 0, 0], [0, 1.51, 0], [0, 0, 1.19]]}, {"site": "Gd", "mean": 3.94, "tensor": [[4.22, 0, 0], [0, 3.45, 0], [0, 0.3, 4.17]]}, {"site": "Cu", "mean": 0.44, "tensor": [[0.59, 0, 0], [0, 0.43, 0], [0, 0, 0.3]]}, {"site": "S1", "mean": -2.77, "tensor": [[-3.53, 0, 0], [0, -3.09, 0.94], [0, 0.84, -1.68]]}, {"site": "S2", "mean": -2.19, "tensor": [[-1.7, 0, 0], [0, -1.42, 0], [0, 0, -3.44]]}, {"site": "S3", "mean": -2.32, "tensor": [[-2.45, 0, 0], [0, -2.16, 0.39], [0, 0.49, -2.35]]}]}, "ground_state": {"method": "r²SCAN", "program": "dft", "energy_above_hull_meV_per_atom": 0, "magnetic_order": "antiferromagnetic"}, "notes_on_the_results": {"notes": ["Those differ slightly, which adds to the error of any difference between the runs, and can by itself fail a check.", "The field's first k-mesh was too coarse, so HSE06's response is from a finer one.", "Where the gap without exact exchange is narrow or closed, as it is here, HSE06's electronic permittivity can be far off."]}, "run_times": {"this_property": ["HSE06 single point (16 atoms, 24 k-points, spin-polarised): 61 s on 16 vCPUs (AMD EPYC).", "HSE06 DFPT permittivity and Born charges with their ground state (16 atoms, 24 k-points, spin-polarised): 36 min on 32 vCPUs (AMD EPYC).", "PBEsol single point, 2 runs (16 atoms, spin-polarised): 23 s (24 k-points) and 26 s (96 k-points) on 4 vCPUs (AMD EPYC).", "PBEsol single point with band energies, 3 runs (16 atoms, 96 k-points, spin-polarised): from 21 s (bands at 19 k-points) to 39 s (bands at 82 k-points) on 16 vCPUs (AMD EPYC), summing to 83 s.", "HSE06 DFPT permittivity and Born charges with their ground state (16 atoms, 96 k-points, further k-points of its own for the field's response, spin-polarised): 33 min on 32 vCPUs (AMD EPYC).", "Together these used 37 vCPU-hours."]}}